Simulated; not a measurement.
{"molecule": "Zr(OMe)4(OH2)", "what": "The cross section and rate for the ionisation of aquatetramethoxozirconium by electrons, with its polarisability, in the gas", "formula": "C4H14O5Zr", "ligands": {"OMe": "methoxo", "OH2": "aqua"}, "about": "Each species is calculated as one molecule in vacuum, in its lowest form found. Molecules are chosen to fill series, and some have never been made.", "series": ["The ions of M(OMe)4(OH2), in the gas", "The ions of Zr(OH2)X4, in the gas", "The ions of Zr(OMe)4L (L neutral), in the gas"], "method": {"structure": "The lowest form found of the neutral, a singlet, from starts that the learned potential OrbMol-v2 proposed. It was relaxed in ωB97X-D3(BJ), in PySCF.", "cross_section": "The binary-encounter-Bethe (BEB) model of Kim and Rudd (Phys. Rev. A 50, 3954), a formula with no fitted constant, on the binding and kinetic energies of Hartree–Fock orbitals from PySCF 2.15.1. Those are in def2-TZVP. The level with the largest share (98%) of the orbital that ωB97X-D3(BJ)'s ion lacks is moved to ωB97M-V's vertical ionisation energy, as is any that lies above that, and the others keep Hartree–Fock's energies, which are often too deep. The rates depend strongly on those levels, so they're rougher than the peak. It's the total over all the ions that a collision gives, but leaves out excitation followed by autoionisation. Orbitals of like energies are listed together. Atoms beyond Ne have that basis uncontracted, and SBKJC core potentials, after Huo and Kim (Chem. Phys. Lett. 319, 576). Ionisation from those cores is left out.", "on_G₀W₀'s_levels": "The same sum, on ωB97X-D3(BJ)'s orbitals in that basis, with their binding energies from PySCF's G₀W₀ (density-fitted, by analytic continuation), and with no level moved. Each estimates a band of the photoelectron spectrum, without spin–orbit coupling, though beyond about 20 eV a real band often breaks up into satellites. Levels that DFT puts deeper than 40 eV only keep DFT's energies, and are marked so. A level's make-up is Löwdin's, in the free atoms' orbitals.", "dipole_and_polarisability": "ωB97M-V without its VV10 term, in PySCF, with all electrons in x2c-TZVPPall and diffuse functions. The polarisability is the electronic part alone, from the dipole in small static fields."}, "checks_against_measurements": ["On 1 measured peak cross section of a transition metal's compound, BEB on Hartree–Fock's levels is off by 0.30 Å² (2.0%), but that is too few to judge. BEB on G₀W₀'s levels is off by 9.7%.", "The rates, and the cross sections away from the peak, aren't checked.", "On 23 measured first photoelectron bands of transition metals' compounds (mostly closed shells), G₀W₀ is off by a mean of 0.25 eV (2.6%) and at most 0.7 eV, which passes the limit of 5% that was set beforehand. Their deeper levels aren't checked.", "On 16 measured polarisabilities (of hydrides, halides, three metallocenes and OsO4), ωB97M-V is off by a mean of 0.31 Å³ (3.6%), which passes the limit of 6% that was set beforehand, as do its trends. It had no case like this one, so this counts as unchecked."], "vertical_ionisation_energy_eV": {"ωB97M-V": 9.59, "PBE0-D3(BJ)": 8.95, "r²SCAN-D4": 8.48, "B2GP-PLYP-D3(BJ)": 9.66}, "Hartree–Fock_orbitals_[binding_eV,kinetic_eV,electrons]": [[11.3, 53.8, 6, "moved to the ionisation energy"], [11.7, 51.2, 4], [12.2, 47.6, 6], [14.9, 59.5, 2], [16.0, 46.2, 6], [16.2, 34.1, 4], [16.4, 40.3, 6], [16.7, 36.8, 4], [16.8, 45.1, 4], [17.3, 51.4, 2], [20.5, 48.5, 2], [24.2, 43.3, 8], [34.7, 69.8, 6], [35.3, 70.6, 2], [37.8, 71.2, 2], [42.1, 42.0, 6], [68.9, 27.7, 2], [306.5, 436.1, 8], [558.8, 794.4, 10]], "BEB_cross_section_Å²": {"10 eV": 0.124, "12 eV": 0.802, "15 eV": 2.66, "20 eV": 7.03, "30 eV": 14.5, "50 eV": 21.4, "70 eV": 23.5, "100 eV": 23.7, "200 eV": 19.7, "500 eV": 12.0, "1000 eV": 7.39}, "its_peak": {"eV": 86, "Å²": 23.9}, "BEB_rate_coefficient_for_Maxwellian_electrons_m³_per_s": {"kT = 2 eV": {"value": 4.7e-16, "with_the_methods'_highest_and_lowest_ionisation_energies": [4.6e-16, 8.3e-16]}, "kT = 3 eV": {"value": 3.9e-15, "with_the_methods'_highest_and_lowest_ionisation_energies": [3.8e-15, 5.4e-15]}, "kT = 5 eV": {"value": 2.6e-14, "with_the_methods'_highest_and_lowest_ionisation_energies": [2.6e-14, 3.2e-14]}, "kT = 10 eV": {"value": 1.4e-13, "with_the_methods'_highest_and_lowest_ionisation_energies": [1.4e-13, 1.6e-13]}}, "on_G₀W₀'s_levels": {"G₀W₀_levels_[binding_eV,kinetic_eV,electrons,make-up]": [[9.9, 57.5, 6, "76% O 2p"], [10.2, 55.1, 2, "71% O 2p"], [10.6, 52.6, 4, "66% O 2p"], [10.9, 49.0, 4, "55% O 2p"], [13.2, 61.0, 2, "86% O 2p"], [14.6, 47.9, 6, "48% O 2p, 29% C 2p"], [15.0, 32.9, 4, "50% C 2p, 25% H 1s"], [15.0, 39.2, 6, "39% C 2p, 34% O 2p"], [15.1, 44.0, 4, "44% O 2p, 32% C 2p"], [15.3, 38.9, 2, "37% C 2p, 36% O 2p"], [15.4, 32.8, 2, "46% C 2p, 25% O 2p"], [15.6, 49.8, 2, "57% O 2p"], [19.3, 49.3, 2, "68% O 2p, 28% H 1s"], [21.5, 45.3, 8, "35% C 2s, 32% H 1s"], [29.5, 70.6, 8, "62% O 2s"], [32.9, 71.7, 2, "69% O 2s, 24% H 1s"], [37.0, 41.0, 6, "91% Zr 4p"], [60.5, 27.8, 2, "96% Zr 4s", "DFT's"], [280.5, 435.6, 8, "99% C 1s", "DFT's"], [522.4, 793.8, 10, "100% O 1s", "DFT's"]], "BEB_cross_section_Å²": {"10 eV": 0.0323, "12 eV": 1.18, "15 eV": 3.4, "20 eV": 9.09, "30 eV": 17.4, "50 eV": 24.9, "70 eV": 27.0, "100 eV": 26.9, "200 eV": 22.2, "500 eV": 13.4, "1000 eV": 8.2}, "its_peak": {"eV": 82, "Å²": 27.2}, "BEB_rate_coefficient_for_Maxwellian_electrons_m³_per_s": {"kT = 2 eV": 6e-16, "kT = 3 eV": 5e-15, "kT = 5 eV": 3.3e-14, "kT = 10 eV": 1.8e-13}, "agreement": "Its first level, at 9.82 eV, is 2% above ωB97M-V's vertical ionisation energy. Its peak is 14% above that on Hartree–Fock's levels, and its rate at kT = 3 eV is 29% above theirs."}, "in_ωB97M-V": {"dipole_moment_D": 0.99, "mean_polarisability_Å³": 17.9}, "atoms_in_ωB97X-D3(BJ)_Å": "Zr 0.000 0.000 0.000; C 3.216 0.009 -0.517; O 1.938 0.096 0.040; H 3.814 -0.764 -0.001; H 3.749 0.972 -0.421; H 3.164 -0.252 -1.589; C -1.460 -2.746 0.552; O -0.793 -1.810 -0.254; H -2.429 -3.026 0.101; H -0.858 -3.667 0.660; H -1.659 -2.347 1.564; C -1.692 2.564 -0.731; O -0.938 1.420 -1.036; H -2.673 2.530 -1.237; H -1.168 3.478 -1.068; H -1.874 2.656 0.356; C -0.744 0.733 3.143; O -0.558 0.414 1.799; H -1.344 1.655 3.247; H 0.226 0.894 3.648; H -1.275 -0.081 3.669; O 0.284 -0.557 -2.354; H -0.313 0.140 -2.674; H -0.246 -1.370 -2.310", "run_times": ["ωB97X-D3(BJ) relaxations of a neutral species, with its vibrations, and its single points in four functionals and with spin–orbit coupling, and its ions at that structure, its Hartree–Fock orbitals and its dipole in small fields, in PySCF (24 atoms): 1,445 s on 16 vCPUs (AMD EPYC).", "ωB97X-D3(BJ) single points of a neutral and its cation, with the neutral's Hartree–Fock orbitals and G0W0 levels, in PySCF (24 atoms): 324 s on 16 vCPUs (AMD EPYC)."]}